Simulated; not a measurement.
{"formula": "MnPd2Au6", "space_group": "C2/m", "property": "plasma frequency and Fermi velocity", "method": {"name": "r²SCAN", "program": "The DFT code and BoltzTraP2 26.3.1", "known_error": "In our tests on 28 metals, its plasma frequencies missed the measured ones by 13% in the median and were mostly too high, most of all in the magnets Fe and FeSn, at 1.7 and 2.6 times the measured."}, "notes": ["BoltzTraP2 interpolated the bands from 3946 irreducible k-points. The sums over the Fermi surface are at 300 K, without spin–orbit coupling. The plasma frequency is Drude's, unscreened. All electrons are taken to have one mean free path λ, which isn't calculated. Correlations that make electrons heavier are left out.", "These are the figures of the magnetic order that is given, and can change much with that order.", "The remaining notes are on the crystal's structure and ground state.", "r²SCAN can give a metal moments that are too large, or that the real one lacks, and can choose the wrong order."], "values": {"plasma_frequency_eV": 5.07, "rms_fermi_velocity_1e5_m_per_s": 7.8, "resistivity_times_mean_free_path_1e-16_ohm_m2": 15.8, "lowest_plasma_frequency_eV": 4.78, "highest_plasma_frequency_eV": 5.47, "resistivity_times_mean_free_path_along_best_axis_1e-16_ohm_m2": 13.4, "resistivity_times_mean_free_path_along_worst_axis_1e-16_ohm_m2": 17.5}, "structure": {"cell": {"a": 12.251, "b": 3.989, "c": 6.46, "beta": 108.32}, "sites": [["Mn", "2a", 0, 0, 0], ["Pd", "4i", 0.4463, 0, 0.6725], ["Au", "4i", 0.1081, 0, 0.6679], ["Au", "4i", 0.2206, 0, 0.3331], ["Au", "4i", 0.3392, 0, 0.9982]], "relaxed_in": "r²SCAN", "starting_structure": "a calculated one from the Alexandria database"}, "ground_state": {"method": "r²SCAN", "program": "dft", "energy_above_hull_meV_per_atom": 7, "magnetic_order": "antiferromagnetic"}, "notes_on_the_results": {"notes": ["The plasma frequency is 5.47 eV at 9° from the normal to the ab plane, 4.94 along b and 4.78 at 9° from a, with a root mean square of 5.07. On their own k-mesh, these sums have 0.27 states per eV and atom at the Fermi level.", "The resistivity times λ is 13.4 × 10⁻¹⁶ Ω m² at 3° from the normal to the ab plane, 17.0 along b and 17.5 at 3° from a, with a harmonic mean of 15.8."]}, "run_times": {"this_property": ["r²SCAN single point with band energies, 31 runs (18 atoms, 320 k-points, spin-polarised): from 51 s (bands at 69 k-points) to 2.1 min (bands at 282 k-points) on 16 vCPUs (AMD EPYC), summing to 51 min.", "BoltzTraP2, band interpolation and Boltzmann transport, 4 runs (18 atoms): from 8 s (12 bands, 69 irreducible k-points) to 22 s (14 bands, 1,411 irreducible k-points) on 4 vCPUs (AMD EPYC), summing to 59 s.", "BoltzTraP2, band interpolation and Boltzmann transport (18 atoms, 14 bands, 3,946 irreducible k-points): 80 s on 32 vCPUs (AMD EPYC).", "Together these used 14 vCPU-hours."]}}